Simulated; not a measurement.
{"formula": "SrCu2O2", "space_group": "I4_1/amd", "property": "the gap's shift by zero-point motion and by warming, and its slope", "method": {"name": "the gap with temperature, starting from the crystal as relaxed in r²SCAN", "program": "VASP 6.6.1; our DFT code; the learned potential PET-OMAD; the learned potential PET-MAD", "settings": {"functional": "r2SCAN"}, "run_in": "r²SCAN", "in_general": "Second-order perturbation theory (Allen, Heine and Cardona, non-adiabatic) shifts the ground state's band edges by PBEsol's or r²SCAN's harmonic phonons, corrected for long polar waves. Thermal expansion comes from a learned potential, which relaxes the crystal itself, and its effect from the ground state's method. Anharmonicity, spin–orbit coupling and excitons are omitted. PBE's zero-point shifts mostly lie within 25% of measured ones (Miglio and others, 2020), and slopes are usually too gentle. A run that names no functional takes r²SCAN where the tool allows that for the crystal, and otherwise PBEsol. In our tests on 15 crystals, r²SCAN's zero-point shifts were 40% over measured ones at the median. PBEsol's shifts are ABINIT's or Quantum ESPRESSO 7.5's, with our own pseudopotentials. r²SCAN's are VASP's, from displaced supercells. Our scripts join the sums and work out α, the expansion, supercells' force constants and, outside ABINIT, the longest waves."}, "caution": "Some of these results are doubtful; see the notes after them.", "structure": {"origin_choice": 2, "cell": {"a": 5.459, "c": 9.795}, "sites": [["Sr", "4a", 0, 0.75, 0.125], ["Cu", "8d", 0, 0, 0.5], ["O", "8e", 0, 0.25, 0.1251]], "relaxed_in": "r²SCAN", "starting_structure": "a calculated one from the Materials Project"}, "values": {"zero-point_shift_of_the_gap_with_r²SCAN's_phonons_in_meV": null, "shift_of_the_gap_at_300_K_from_the_static_crystal's_with_r²SCAN's_phonons_in_meV": null, "change_of_the_gap_with_temperature_near_300_K_with_r²SCAN's_phonons_in_meV/K": null, "change_of_the_gap_with_temperature_near_300_K_at_a_fixed_lattice_with_r²SCAN's_phonons_in_meV/K": -0.553, "zero-point_shift_of_the_gap_at_a_fixed_lattice_with_r²SCAN's_phonons_in_meV": -149, "shift_of_the_gap_at_300_K_at_a_fixed_lattice_with_r²SCAN's_phonons_in_meV": -266, "band_gap_at_300_K_with_r²SCAN's_phonons_in_eV": null, "Fröhlich_coupling_α_of_the_more_strongly_coupled_carrier_with_r²SCAN's_phonons": 2.7}, "notes_on_the_results": {"notes": ["The gap with temperature, by the non-adiabatic theory of Allen, Heine and Cardona in VASP, with r²SCAN's electrons and harmonic phonons in the ground state's own cell. Between the ground state's band edges this calculation has a gap of 2.13 eV.", "At a fixed lattice, zero-point motion moves the valence edge (at Γ) by +79 meV and the conduction edge (at Γ) by −71, and so the gap by −149. At 300 K these are +108, −158 and −266 meV.", "For comparison, the long-range field of polar phonons alone would bind a hole by 83 meV (α = 2.7, with ⟨√m⟩² = 1.4 electron masses), and an electron by 41 meV (α = 1.3, with ⟨√m⟩² = 0.33 electron masses). That is Fröhlich's αħω, with ε∞ = 5.6, ε₀ = 13.8 and a mean polar phonon of 30 meV. The Born charges and ε∞ are by perturbation theory in our DFT code, with r²SCAN.", "The phonons' mean energy is 31 meV. The atoms' root mean square displacements along one axis at 0 and 300 K are, in pm: O 6.4 and 11.4; Cu 5.0 and 11.6; Sr 4.3 and 9.6.", "The thermal expansion is by the quasi-harmonic approximation to first order, in the learned potential PET-OMAD, on a structure that the potential relaxed and DFT didn't. Put on the ground state's own cell, it changes the volume by +0.56% at 0 K and +1.36% at 300 K, by which temperature it has changed a by +0.63% and c by +0.08%. In r²SCAN that moves the gap by +12 and +51 meV, with a slope of +0.027 meV/K near 300 K. A second learned potential, PET-MAD, gives its own expansion, likewise of a structure that it relaxed, by which the gap in r²SCAN moves by +22 and +60 meV, with a slope of −0.076 meV/K. The two potentials differ too much for either to be trusted.", "At a fixed lattice, the gap changes by −0.553 meV/K near 300 K. With the expansion's +12 and +51 meV, its shifts at 0 and 300 K would be −137 and −215 meV, with a slope of −0.526 meV/K, but those totals count as no value.", "The phonons were calculated in one supercell, of 80 atoms and with one wave vector for its electrons, and interpolated to a mesh of 14×14×14, with a correction for longer polar waves. Halving that mesh moves the shifts at 0 and 300 K by 28 and 11 meV, and the slope by 0.08 meV/K. The sum's broadening, of 20 meV, makes the polar phonons' part of the slope a tenth or two too steep."]}, "run_times": {"this_calculation": ["Our DFT code, r²SCAN single point, 8 runs (10 atoms): from 7 s (5×5×5 k-mesh) to 14 s (245 k-points) on 4 vCPUs, summing to 89 s.", "Our DFT code, r²SCAN DFPT permittivity and Born charges with their ground state (10 atoms, 5×5×5 k-mesh, further k-points of its own for the field's response): 13 s on 16 vCPUs (AMD EPYC).", "The learned potential PET-OMAD, relaxation, and quasi-harmonic phonons in supercells (10-atom unit cell): 39 s on 4 vCPUs (Intel Xeon).", "Our DFT code, r²SCAN single point with band energies, 7 runs (10 atoms, 75 k-points, bands at 40 k-points): 9 to 12 s each on 4 vCPUs, summing to 76 s.", "The learned potential PET-MAD, relaxation, and quasi-harmonic phonons in supercells (10-atom unit cell): 44 s on 4 vCPUs (Intel Xeon)."]}}